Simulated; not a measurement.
{"series": "Gd on Ta's site in different crystals", "what_changes": "the host, in order of its band gap", "about": "These values are gathered from the members' own records, and the series may have further members that aren't given here. A pair of members is compared in the methods that have both. The methods disagree on it if two put it in opposite orders, each by more than any stated margin, and it's otherwise too close to tell if one is within that margin. Signs are counted likewise. A percentage is null where the mean size is within the margin. Agreement between methods doesn't show that they're right.", "quantities": [{"quantity": "formation energy from the elements at 0 K, with the Fermi level in mid-gap, in eV", "methods_and_checks": ["The guest comes from its element at 0 K, and any atom that it replaces returns to its own, so no compound limits their chemical potentials. The Fermi level is in the middle of HSE06's gap, and each method has its own lowest charge there. The elements have r²SCAN's structures and magnetic orders in each method, but for weak moments and moves worth under 0.05 eV, and any change that r²SCAN found in a larger supercell is added in each. Unless it's noted otherwise, the r²SCAN and rev-vdW-DF2 values are VASP's, shifted by our DFT code's difference from it on single points in r²SCAN. The HSE06 value comes from the same code and supercells as its levels, with no dispersion forces. The rev-vdW-DF2 value comes from single points in VASP on r²SCAN's structures and spins, at each charge within 0.5 eV of the lowest in r²SCAN. HSE06's and rev-vdW-DF2's formation energies haven't been checked against measurements."], "members": [{"member": "Ta3N5 (Cmcm)", "note": "The shift of VASP's values is 0.25 eV upwards. The 4f electrons of Gd are held in the core, in the metal too, which may move all these values alike by some tenths of an eV. Its 4f electrons are held in the core.", "r²SCAN": 1.61, "rev-vdW-DF2": 1.4}, {"member": "SrBi2Ta2O9 (Cmc2_1)", "note": "HSE06's value rests on elemental Ta, and a hybrid is poorly suited to a metal with partly filled d bands. The shift of VASP's values is 0.39 eV upwards. The 4f electrons of Gd are held in the core, in the metal too, which may move all these values alike by some tenths of an eV. Its 4f electrons are held in the core.", "r²SCAN": 2.56, "HSE06": 2.57, "rev-vdW-DF2": 2.46}, {"member": "Ta2O5 (C2/c)", "note": "HSE06's value rests on elemental Ta, and a hybrid is poorly suited to a metal with partly filled d bands. The shift of VASP's values is 0.34 eV upwards. The 4f electrons of Gd are held in the core, in the metal too, which may move all these values alike by some tenths of an eV. Its 4f electrons are held in the core.", "r²SCAN": 1.64, "HSE06": 1.74, "rev-vdW-DF2": 1.59}, {"member": "LiTaO3 (R3c)", "note": "HSE06's value rests on elemental Ta, and a hybrid is poorly suited to a metal with partly filled d bands. The shift of VASP's values is 0.37 eV upwards. The 4f electrons of Gd are held in the core, in the metal too, which may move all these values alike by some tenths of an eV. Its 4f electrons are held in the core.", "r²SCAN": 2.09, "HSE06": 2.21, "rev-vdW-DF2": 2.05}], "agreement": {"margin": 0.1, "all methods": {"on_each_member's_sign": {"agree": 4, "disagree": 0}, "on_each_pair's_order": {"agree": 5, "disagree": 0, "too_close_to_tell": 1}}, "rev-vdW-DF2 against r²SCAN": {"on_each_member's_sign": {"agree": 4, "disagree": 0}, "on_each_pair's_order": {"agree": 5, "disagree": 0, "too_close_to_tell": 1}, "mean_difference": -0.1, "mean_absolute_difference_as_percent_of_the_mean_size": 5.1, "mean_absolute_difference_in_changes_between_members_as_percent_of_their_mean_size": 17.0}, "HSE06 against r²SCAN": {"on_each_member's_sign": {"agree": 3, "disagree": 0}, "on_each_pair's_order": {"agree": 3, "disagree": 0}, "mean_difference": 0.0767, "mean_absolute_difference_as_percent_of_the_mean_size": 3.7, "mean_absolute_difference_in_changes_between_members_as_percent_of_their_mean_size": 12.0}}}, {"quantity": "the acceptor level, at which it turns negative, in eV above the valence-band top", "methods_and_checks": ["Each member is one guest atom in a supercell at one k-point, corrected for the cell's size, and usually by a larger cell in r²SCAN, which in narrow gaps has four. With VASP its structures were searched for in PBEsol and relaxed in r²SCAN, with rVV10 where that is named. The hybrids HSE06 and DD-RSH-CAM, in our DFT code, start mainly from those and from each other's, and r²SCAN's levels are set against HSE06's band edges, so the three aren't independent. Spin–orbit coupling is left out. Where an element has several sites, members may be on different ones. A value that isn't settled is left out, and the members' own records have further doubts. On 104 measured levels r²SCAN was 14% of the gap off on average, which passed our mark. It missed on 3d metals on a site and in Ge. On 105 measured levels HSE06 was 13% of the gap off on average, which passed our mark. It missed on 3d metals on a site, on interstitials and in Ge. On 98 measured levels DD-RSH-CAM was 16% of the gap off on average, which passed our mark. It missed on 3d metals on a site, on interstitials, in Ge, on single acceptors, on interstitial hydrogen and on 3d metals. The tests of the method as it's run here weren't blind: the calculation, and our rules for which values count, were refined after results on those cases had been seen, though nothing was fitted to them. In earlier blind tests against measurement, all three passed our mark on hydrogen and missed it on single donors, and r²SCAN passed it on 3d metals and missed it on single acceptors. A level in the gap is never negative, so the tally of signs says nothing here."], "members": [{"member": "SrBi2Ta2O9 (Cmc2_1)", "note": "It is (0/−2) in r²SCAN and HSE06. It isn't settled in DD-RSH-CAM. Its 4f electrons are held in the core.", "r²SCAN": 1.13, "HSE06": 1.23}, {"member": "Ta2O5 (C2/c)", "note": "It is (0/−2) in HSE06. It isn't settled in r²SCAN. Its 4f electrons are held in the core.", "HSE06": 1.19, "DD-RSH-CAM": 1.64}, {"member": "LiTaO3 (R3c)", "note": "It is (+2/−1) in r²SCAN. It is (+2/−2) in HSE06 and DD-RSH-CAM. It rests on a trapped carrier's orbital in r²SCAN. Its 4f electrons are held in the core.", "r²SCAN": 1.18, "HSE06": 1.36, "DD-RSH-CAM": 2.16}], "agreement": {"margin": 0.05, "all methods": {"on_each_member's_sign": {"agree": 3, "disagree": 0}, "on_each_pair's_order": {"agree": 1, "disagree": 0, "too_close_to_tell": 1}}, "r²SCAN against HSE06": {"on_each_member's_sign": {"agree": 2, "disagree": 0}, "on_each_pair's_order": {"agree": 0, "disagree": 0, "too_close_to_tell": 1}, "mean_difference": -0.14, "mean_absolute_difference_as_percent_of_the_mean_size": 10.8, "mean_absolute_difference_in_changes_between_members_as_percent_of_their_mean_size": 61.5}, "DD-RSH-CAM against HSE06": {"on_each_member's_sign": {"agree": 2, "disagree": 0}, "on_each_pair's_order": {"agree": 1, "disagree": 0}, "mean_difference": 0.625, "mean_absolute_difference_as_percent_of_the_mean_size": 49.0, "mean_absolute_difference_in_changes_between_members_as_percent_of_their_mean_size": 205.9}}}]}